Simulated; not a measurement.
{"property": "capture of carriers at a defect's level", "host": "β-Si₃N₄", "formula": "Si3N4", "space_group": "P6_3/m", "defect": "C on a site of Si next to Mg on a site of Si", "symbol": "C_Si–Mg_Si", "level": "(-1/-2)", "series": ["Capture at the levels of C_Si–Mg_Si in β-Si₃N₄", "Capture at the (-1/-2) level of C_Si in β-Si₃N₄, alone and with a neighbouring defect", "Capture at the (-1/-2) level of Mg_Si in β-Si₃N₄, alone and with a neighbouring defect"], "method": "Every value is calculated by DFT, and not measured, in our plane-wave PAW DFT code. Each is under its method's name: the screened hybrid HSE06; DD-r²SCAN, which is r²SCAN with a share of 1/ε∞ = 0.248 of unscreened exact exchange; the middle-range hybrid HISS; or plain r²SCAN, whose gap is too narrow. The cell has 168 sites, on r²SCAN's lattice, with one mean-value k-point and smooth cutoffs centred on 480 eV (HSE06 and HISS) and 510 eV (DD-r²SCAN and r²SCAN). Each charge's start came from a search of many sites, shapes and spins in r²SCAN and HSE06, on an earlier build. HSE06 relaxed those starts. To find two states that a downhill path joins, one charge's structure is then given the other charge and relaxed. Each method relaxed both states at those spins, and followed each along the line through the minima, with closed shells kept unpolarised. Lower electronic states were searched for at both minima's structures, and not at the other points. The points take a looser SCF tolerance than the default, which moved a test's energy by under 0.2 meV. Where the carrier leaves its orbital on the defect, the difference of the two curves is extended as a straight line. Levels have Kumagai and Oba's correction (Phys. Rev. B 89, 195205), and count from that method's own band edges. The ions beyond the cell are added, as a second vibration that a point charge displaces, to the relaxation energies, Huang–Rhys factors, light, barriers and cross-sections. Cross-sections follow Alkauskas, Yan and Van de Walle (Phys. Rev. B 90, 075202), on each method's anharmonic curves. All take HSE06's electron–phonon coupling with the bands within 26 meV of the edge, uncorrected for the cell's charge, and a point charge's Sommerfeld factor at HSE06's harmonic mean mass. That analysis is by our own code. There is no spin–orbit coupling, dispersion term, vibrational entropy or narrowing of the gap by vibrations.", "lab_check": {"result": "This kind missed most of the marks that were set before it was compared with measurements. Only its levels passed. The figures are HSE06's, mostly for Si, Ge and GaN, and no gate oxide or silicon nitride was checked.", "levels": "Passed in HSE06 and DD-r²SCAN, and missed in the other two. 55 of 57 were found, and missed by 0.13 eV on average (10% of the gap), and by up to 0.67. DD-r²SCAN's missed by 0.13, HISS's by 0.18 and r²SCAN's by 0.28. Differences within a host missed by 0.14 eV, which is 90% of their mean size, though those over 0.2 eV had the right sign in 93% of pairs. The only three in oxides (Ga₂O₃ and ZnO) were all about 0.4 eV too shallow (34 to 71% of their depth). HSE06's gaps of GaN and AlN are 8% too narrow, and the other hybrids' 5 to 16% too wide. Oxides' gaps may be further off.", "relaxation_energies": "Missed. 20 were too large by 0.17 eV on average (53% of the measured mean), as an offset and not a factor, and the other hybrids' were larger still. In GaN about 0.07 eV of that comes from how the measured ones are defined. Changes within a host were good to 28%, and those over 0.1 eV had the right sign in 96% of pairs. Ten phonon energies were 37% too low, largely as they leave out the ions beyond the cell.", "light": "Missed. All 16 energies were too low, by 0.45 eV on average (17%; DD-r²SCAN's missed by 12% and HISS's by 11%) and by up to 1.3 in ZnO, though changes over 0.2 eV within a host all had the right sign. Ten widths in GaN were within 11% on average, but their order was unreliable.", "cross_sections": "Missed badly. 30 of 44 got a value. The 16 that release under three times their relaxation energy were off by a median factor of 10, and by up to 10⁵. The other 14 were off by a median factor of about 6,000, and by up to 10¹⁰ or more, nearly all too low, as were all 7 at attractive centres.", "barriers": "Missed. The cross-sections' own had a value for only 11, which missed by 0.02 eV on average, or as much as their size. Of the 16 classical barriers on the curves, 8 were under 0.1 eV, and the rest were 0.12 to 2.3 eV. So a high barrier or a small cross-section here doesn't show that the real capture is slow."}, "known_error": "A random sample, of 69 levels of 25 defects, was repeated in HSE06 in a cell about twice as large, at one k-point. In gaps over 2 eV the levels moved by 0.3% of the gap on average, the relaxation energies by 1.5% of their mean and the barriers by 5% of theirs. In narrower gaps those were 1.3%, 7% and 27%, the last mostly in a few cases. Cross-sections typically moved under twofold, but at worst by over 10⁵ (in Ge). By the later, fuller set of those repeats, about one in nine distances between the minima, and one in seven Huang–Rhys factors, moved by 10% or more. Searching 26 crossings in all coordinates changed their barriers by about 20% of their mean, and lowered 5 by over 0.1 eV. In a small cell, VASP's HSE06 repeated 172 sums of the two relaxation energies to 0.3% of their mean in the wider gaps, and to 0.5% in the narrower. In one more it ended in another electronic state, and was 55% higher. A barrier that rests on an extended curve is rough. Searching 61 defects again, with three times the random moves, found a lower state at 7 of their 183 stable charges (4%).", "definitions": "Q is the mass-weighted distance along the straight line from the higher charge's minimum (x = 0) to the lower's (x = 1). A charge's relaxation energy is its energy at the other's structure above its own minimum. Its phonon energy is from the cell's curvature along Q about that minimum, and its Huang–Rhys factor counts the phonons in its relaxation. A barrier on the curves is the least classical energy at which the two states meet, with the carrier at its band's edge. Tunnelling or a crossing off the line can make a real activation energy far lower, and a repulsive centre's field adds to it. Marcus's is (released − λ)²/4λ, for the mean relaxation energy λ, where the two are within twofold. A capture is inverted if it releases more than the final charge's relaxation energy. Light's energies are vertical ones, between the level and that band's edge. They're given where they lie in the gap and both charges keep the carrier on the defect, and don't show that it glows. A width is at half height, for a Gaussian. It takes one vibration along the line for all those in the cell, and so is narrower than they would give wherever soft and stiff ones both take part. A cross-section is for direct capture by many phonons alone, into one final structure, and is the coefficient over √(3kT/m), with the density-of-states mass. It leaves out capture through excited or hydrogen-like states, other vibrations, Auger capture and light, so a real one can be far larger. The carrier is taken to be in its band, though many oxides trap holes by themselves. A host's atom between the sites, with an empty site beside it, has sometimes just swung aside by about 1 Å, with its bonds whole. A small v is a vacancy.", "band_gap_eV": {"HSE06": 5.77, "DD-r²SCAN": 6.95, "HISS": 6.62, "r²SCAN": 4.99}, "level_above_valence_band_eV": {"HSE06": 2.18, "DD-r²SCAN": 2.78, "HISS": 2.68, "r²SCAN": 1.64}, "distance_between_the_minima_u½Å": {"HSE06": 1.45, "DD-r²SCAN": 1.36, "HISS": 1.33, "r²SCAN": 1.36}, "longest_move_of_an_atom_Å": {"HSE06": 0.23, "DD-r²SCAN": 0.21, "HISS": 0.21, "r²SCAN": 0.21}, "part_of_each_relaxation_energy_from_ions_beyond_the_cell_eV": 0.21, "states": [{"charge": -1, "net_spin_μB": 1, "structure_in_HSE06": "One C lies 0.78 Å from a 4-fold site of Si, with 3 N at 1.31 to 1.41 Å. One Mg lies on a 4-fold site of Si, with 4 N at 1.94 to 2.02 Å. Those two atoms are 2.95 Å apart.", "relaxation_energy_eV": {"HSE06": 0.87, "DD-r²SCAN": 0.94, "HISS": 0.99, "r²SCAN": 0.75}, "phonon_energy_meV": {"HSE06": 54, "DD-r²SCAN": 59, "HISS": 61, "r²SCAN": 53}, "Huang_Rhys_factor": {"HSE06": 14.0, "DD-r²SCAN": 14.0, "HISS": 14.0, "r²SCAN": 12.0}}, {"charge": -2, "net_spin_μB": 0, "structure_in_HSE06": "One C lies 0.75 Å from a 4-fold site of Si, with 3 N at 1.31 to 1.42 Å. One Mg lies on a 4-fold site of Si, with 4 N at 1.94 to 2.03 Å. Those two atoms are 2.95 Å apart.", "relaxation_energy_eV": {"HSE06": 1.02, "DD-r²SCAN": 1.05, "HISS": 1.08, "r²SCAN": 0.93}, "phonon_energy_meV": {"HSE06": 56, "DD-r²SCAN": 63, "HISS": 65, "r²SCAN": 56}, "Huang_Rhys_factor": {"HSE06": 16.0, "DD-r²SCAN": 15.0, "HISS": 15.0, "r²SCAN": 15.0}}], "electron_capture": {"reaction": "C_Si–Mg_Si(-1) + e⁻ → C_Si–Mg_Si(-2)", "centre": "repulsive", "energy_released_eV": {"HSE06": 3.59, "DD-r²SCAN": 4.17, "HISS": 3.95, "r²SCAN": 3.34}, "Marcus's_barrier_eV": {"HSE06": 1.84, "DD-r²SCAN": "over 2.5", "HISS": 2.04, "r²SCAN": 1.87}, "emitted_light_eV": {"HSE06": 2.56, "DD-r²SCAN": 3.12, "HISS": 2.86, "r²SCAN": 2.41}, "its_width_at_0_K_eV": {"HSE06": 0.66, "DD-r²SCAN": 0.67, "HISS": 0.69, "r²SCAN": 0.64}, "absorbed_light_that_frees_the_carrier_eV": {"HSE06": 4.46, "DD-r²SCAN": 5.12, "HISS": 4.94, "r²SCAN": 4.09}, "doubts_on_the_cross_section": "In HSE06 the capture releases over three times its relaxation energy, where one vibration gives far too little, and other routes usually take over. The coupling along the line is very weak, as it is where symmetry forbids it, so other vibrations, or a band just past the edge, may carry the capture.", "direct_multiphonon_cross_section_at_300_K_cm²": {"HSE06": "under 1e-24", "DD-r²SCAN": "under 1e-24", "HISS": "under 1e-24", "r²SCAN": "under 1e-24"}, "in_HSE06": {"coupling_eV_per_u½Å": 0.002, "coupling_taken_at": "C_Si–Mg_Si(-2)", "Sommerfeld_factor_at_300_K": 0.0019}}, "hole_capture": {"reaction": "C_Si–Mg_Si(-2) + h⁺ → C_Si–Mg_Si(-1)", "centre": "attractive", "energy_released_eV": {"HSE06": 2.18, "DD-r²SCAN": 2.78, "HISS": 2.68, "r²SCAN": 1.64}, "barrier_rests_on_an_extended_curve_in": "HSE06, DD-r²SCAN, HISS and r²SCAN", "Marcus's_barrier_eV": {"HSE06": 0.4, "DD-r²SCAN": 0.79, "HISS": 0.65, "r²SCAN": 0.19}, "emitted_light_eV": {"HSE06": 1.31, "DD-r²SCAN": 1.83, "HISS": 1.69, "r²SCAN": 0.9}, "its_width_at_0_K_eV": {"HSE06": 0.55, "DD-r²SCAN": 0.6, "HISS": 0.62, "r²SCAN": 0.5}, "absorbed_light_that_frees_the_carrier_eV": {"HSE06": 3.2, "DD-r²SCAN": 3.83, "HISS": 3.76, "r²SCAN": 2.57}, "doubts_on_the_cross_section": "With the coupling at C_Si–Mg_Si(-2) instead, HSE06 gives 2.1e-18 cm². An attractive centre often captures much faster through its hydrogen-like states.", "direct_multiphonon_cross_section_at_300_K_cm²": {"HSE06": 3.5e-17, "DD-r²SCAN": 7.9e-20, "HISS": 1.1e-18, "r²SCAN": 2.5e-15}, "its_range_among_the_hybrids_in_decades": 2.6, "in_HSE06": {"coupling_eV_per_u½Å": 0.048, "coupling_taken_at": "C_Si–Mg_Si(-1)", "Sommerfeld_factor_at_300_K": 41.0, "coefficient_at_300_K_cm³_per_s": 4e-10, "cross_section_cm²": {"150 K": 4.4e-17, "450 K": 4.8e-17}, "its_activation_energy_near_300_K_eV": 0.01}}, "agreement_between_methods": {"the_level_lies": {"in the gap's lower half": "HSE06, DD-r²SCAN, HISS and r²SCAN"}, "the_lower_barrier_on_the_curves_is": {"the hole's": "HSE06, DD-r²SCAN, HISS and r²SCAN"}, "the_electron's_capture_is": {"inverted": "HSE06, DD-r²SCAN, HISS and r²SCAN"}, "the_hole's_capture_is": {"inverted": "HSE06, DD-r²SCAN, HISS and r²SCAN"}, "range_of_λ_among_the_hybrids_as_percent_of_its_mean": 9}, "atoms_in_HSE06": {"orbital_that_takes_the_carrier": "By Löwdin's projections at x = 0.5 and one k-point, which can make like atoms differ, it has 56% on N7 (mostly p) and 22% on N5 (mostly p), and 2% on the half of the atoms that is furthest from the defect.", "bonds_and_near_distances_that_change_most_Å_from_-1_to_-2": ["N5–N7 2.60 → 2.95", "Si4–N7 1.702 → 1.628", "Si3–N7 1.702 → 1.629", "Si2–N5 1.679 → 1.644", "Si1–N5 1.676 → 1.642", "Si4–N8 1.731 → 1.763", "Si3–N9 1.738 → 1.770"], "columns": "atom | place at x = 0, in Å from the defect's middle | move to x = 1, in Å | moments at x = 0 and 1, in μB | Bader charges likewise", "nearest_atoms": ["C1 | -0.35 0.16 1.42 | 0.03 -0.02 0.00 | 0.00 0.00 | 1.54 1.53", "Mg1 | 0.35 -0.16 -1.42 | 0.04 -0.02 0.01 | 0.00 0.00 | 1.71 1.71", "N1 | -0.06 0.80 0.32 | 0.02 -0.01 0.00 | 0.00 0.00 | -1.82 -1.82", "N2 | -1.09 -1.03 1.38 | 0.00 0.00 0.00 | 0.00 0.00 | -1.87 -1.87", "N3 | 0.00 0.71 2.68 | 0.01 -0.01 0.01 | 0.00 0.00 | -1.88 -1.89", "N6 | 0.36 0.81 -3.15 | -0.01 0.00 0.00 | 0.00 0.00 | -2.38 -2.38", "N7 | 1.82 -1.35 1.22 | -0.03 0.03 0.12 | 0.57 0.00 | -1.80 -2.30", "Si1 | 3.36 -0.61 -1.55 | -0.02 -0.02 -0.02 | 0.02 0.00 | 3.19 3.19", "Si2 | 1.55 -3.02 -1.54 | 0.00 0.02 -0.02 | 0.02 0.00 | 3.19 3.19", "Si3 | 1.54 -3.02 1.29 | 0.00 0.10 0.02 | 0.04 0.00 | 3.19 3.18", "Si4 | 3.35 -0.59 1.30 | -0.08 -0.04 0.02 | 0.04 0.00 | 3.19 3.18", "N8 | 4.27 -0.96 -0.12 | -0.04 -0.02 0.00 | 0.00 0.00 | -2.40 -2.40"]}, "curves_in_HSE06": {"columns": "x | Q in u½Å | the cell's energy in eV above its own minimum, of C_Si–Mg_Si(-1) | of C_Si–Mg_Si(-2). Brackets mark a point that the curve leaves out, as one charge's electrons are changing their state there or before it, and a dash one that wasn't obtained.", "points": ["-1.78 | -2.58 | 2.604 | (6.565)", "-1.33 | -1.93 | 1.412 | 4.650", "-0.89 | -1.29 | 0.612 | 3.018", "-0.45 | -0.65 | 0.149 | 1.737", "0.00 | 0.00 | 0.000 | 0.815", "0.25 | 0.36 | 0.045 | 0.454", "0.50 | 0.73 | 0.174 | 0.200", "0.75 | 1.09 | 0.383 | 0.049", "1.00 | 1.45 | 0.664 | 0.000", "1.42 | 2.06 | 1.266 | 0.136", "1.88 | 2.73 | (2.034) | 0.596", "2.36 | 3.42 | – | 1.398", "2.86 | 4.15 | – | 2.600"]}, "host_crystal": {"primitive_cell_Å": ["0.0000 0.0000 -2.9061", "3.8027 -6.5865 0.0000", "-7.6055 0.0000 0.0000"], "supercell_matrix": [[0, 2, 1], [0, 1, -1], [-4, -1, 0]], "nearest_image_Å": 13.2, "means_over_directions_in_r²SCAN": {"optical_permittivity": 4.02, "static_permittivity": 7.75, "mean_longitudinal_optical_phonon_meV": 130}, "masses_of_one_band_and_valley_in_HSE06": {"electron": {"density_of_states": 0.71, "harmonic_mean": 0.47}, "hole": {"density_of_states": 1.0, "harmonic_mean": 0.96}}}, "run_times": ["HSE06 relaxation and search for lower electronic states in our DFT code, 3 runs (168 atoms): 17 to 23 s each on one H100.", "HSE06 in our DFT code: both charges' relaxations, the points of both curves, and the searches for lower electronic states (168 atoms): 130 s on one H100.", "HSE06 relaxation of the perfect supercell, and band edges in the primitive cell, in our DFT code (168 atoms): 27 s on one H200.", "HSE06 electron–phonon couplings with the band edges in our DFT code (168 atoms): 101 s on one H100.", "DD-r²SCAN in our DFT code: both charges' relaxations, the points of both curves, and the searches for lower electronic states (168 atoms): 157 s on one H100.", "DD-r²SCAN relaxation of the perfect supercell, and band edges in the primitive cell, in our DFT code (168 atoms): 17 s on one H200.", "HISS in our DFT code: both charges' relaxations, the points of both curves, and the searches for lower electronic states (168 atoms): 237 s on one H100.", "HISS relaxation of the perfect supercell, and band edges in the primitive cell, in our DFT code (168 atoms): 37 s on one H200.", "r²SCAN in our DFT code: both charges' relaxations, the points of both curves, and the searches for lower electronic states (168 atoms): 462 s on 32 vCPUs (Intel Xeon 6975P-C).", "r²SCAN relaxation of the perfect supercell, and band edges in the primitive cell, in our DFT code (168 atoms): 12 s on 32 vCPUs (AMD EPYC)."]}